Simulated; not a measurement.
{"formula": "Y3BiO7", "space_group": "P-1", "property": "Seebeck coefficient against doping and temperature", "of": {"carriers": "electrons"}, "method": {"name": "Boltzmann equation at a constant relaxation time, on r²SCAN's bands with spin–orbit coupling", "program": "The DFT code and BoltzTraP2 26.3.1"}, "notes": ["BoltzTraP2 interpolated the bands from 177 k-points that symmetry leaves distinct, and misses further points near the edges by about 1 meV.", "Each mass is that of one parabolic band with as many electrons and the same conductivity or Seebeck coefficient.", "The values without an axis are for grains of all orientations side by side. In so low a symmetry the axes are the conductivity's principal ones, which are found anew at each doping and temperature.", "While one sign of carrier conducts, the coefficient depends on how the relaxation time changes with energy, and not on its length. The second set of values has scattering in proportion to the density of states, which in doped crystals missed measurements by more, nearly always falling short, and sometimes had the wrong sign.", "The highest power factor is sought among the dopings of 10¹⁷ to 10²¹ per cm³ that give the coefficient the carriers' own sign, and leave the Fermi level within 0.5 eV of the gap.", "Doping only moves the Fermi level in the static crystal's bands, which is crude at 10²¹ per cm³. Phonon drag and polarons are left out, and whether the crystal can be so doped or so heated isn't calculated.", "The remaining notes are on the crystal's structure and ground state.", "The gap in r²SCAN is typically 20 to 30% too narrow, by our tests."], "caution": "Some of these results are doubtful; see the notes after them.", "values": {"net_doping_per_cm3": [1e+18, 1e+19, 1e+20, 1e+21], "seebeck_coefficient_microvolt_per_K": {"300 K": [-464, -270, -106, -28], "600 K": [-562, -365, -181, -54], "900 K": [-622, -424, -233, -75]}, "seebeck_coefficient_with_scattering_by_density_of_states_microvolt_per_K": {"300 K": [-405, -214, -60, 33], "600 K": [-495, -299, -115, 24], "900 K": [-551, -354, -162, 1]}, "seebeck_coefficient_by_axis_microvolt_per_K": {"best conducting": {"300 K": [-465, -271, -107, -48], "600 K": [-560, -363, -178, -81], "900 K": [-618, -420, -232, -100]}, "second": {"300 K": [-466, -272, -109, -17], "600 K": [-570, -374, -192, -37], "900 K": [-637, -439, -246, -60]}, "third": {"300 K": [-461, -267, -102, -9], "600 K": [-553, -356, -170, -26], "900 K": [-606, -408, -215, -46]}}, "conductivity_over_relaxation_time_1e18_per_ohm_m_s": {"300 K": [0.032, 0.32, 2.9, 15], "600 K": [0.027, 0.26, 2.4, 13], "900 K": [0.02, 0.2, 1.9, 11]}, "conductivity_over_relaxation_time_by_axis_1e18_per_ohm_m_s": {"best conducting": {"300 K": [0.039, 0.38, 3.5, 19], "600 K": [0.032, 0.32, 2.9, 17], "900 K": [0.024, 0.24, 2.2, 15]}, "second": {"300 K": [0.032, 0.32, 2.9, 17], "600 K": [0.027, 0.27, 2.5, 14], "900 K": [0.022, 0.22, 2.1, 12]}, "third": {"300 K": [0.026, 0.26, 2.3, 9.3], "600 K": [0.021, 0.21, 1.8, 7.9], "900 K": [0.015, 0.15, 1.4, 6.5]}}, "fermi_level_above_the_conduction_band_bottom_eV": {"300 K": [-0.08, -0.01, 0.08, 0.3], "600 K": [-0.21, -0.09, 0.05, 0.27], "900 K": [-0.38, -0.2, -0.01, 0.24]}, "conductivity_mass_in_electron_masses": {"300 K": [0.87, 0.88, 0.98, 1.9], "600 K": [1.1, 1.1, 1.2, 2.2], "900 K": [1.4, 1.4, 1.5, 2.5]}, "seebeck_mass_in_electron_masses": {"300 K": [0.8, 0.8, 0.83, 0.94], "600 K": [0.85, 0.85, 0.87, 0.91], "900 K": [0.9, 0.9, 0.91, 0.87]}, "highest_power_factor_over_relaxation_time_1e10_W_per_m_K2_s": {"300 K": 3.4, "600 K": 8.1, "900 K": 11}, "doping_at_that_power_factor_per_cm3": {"300 K": 6e+19, "600 K": 1e+20, "900 K": 2e+20}, "seebeck_coefficient_at_that_power_factor_microvolt_per_K": {"300 K": -138, "600 K": -154, "900 K": -172}, "gap_of_these_bands_eV": 2.13}, "structure": {"cell": {"a": 6.497, "b": 6.488, "c": 7.643, "alpha": 73.1, "beta": 89.69, "gamma": 81.3}, "sites": [["Y", "2i", 0.2651, 0.4768, 0.3869], ["Y", "2i", 0.271, 0.4629, 0.8827], ["Y", "2i", 0.462, 0.9944, 0.2516], ["Bi", "1a", 0, 0, 0], ["Bi", "1b", 0, 0, 0.5], ["O", "2i", 0.0672, 0.6517, 0.6206], ["O", "2i", 0.0741, 0.6708, 0.0366], ["O", "2i", 0.1209, 0.9013, 0.2754], ["O", "2i", 0.2964, 0.0712, 0.5145], ["O", "2i", 0.2996, 0.0759, 0.9517], ["O", "2i", 0.4436, 0.3515, 0.1671], ["O", "2i", 0.4545, 0.3624, 0.6555]], "relaxed_in": "r²SCAN", "starting_structure": "a guess, made by putting other elements into another crystal's structure, and relaxing or resizing it with learned potentials"}, "ground_state": {"method": "r²SCAN", "program": "dft", "energy_above_hull_meV_per_atom": 0, "magnetic_order": "none"}, "notes_on_the_results": {"notes": ["The bands have a gap of 2.13 eV, against a gap of 2.09 eV without spin–orbit coupling.", "Within 0.3 eV of their bottom, the conduction bands have minima at Γ (one valley).", "The remaining notes are on the crystal's structure and ground state.", "Learned potentials relaxed some other structures of this formula and put them higher, and DFT didn't calculate them, so one may still be lower."], "on_the_method": {"known_error": "In our only tests with gaps over 1 eV in r²SCAN, on three oxides and TiCoSb, whose gaps reach 2.2 eV, it fell short of all 14 measured coefficients, typically by a third."}}, "run_times": {"this_property": ["r²SCAN+SOC single point with band energies, 2 runs (22 atoms, 36 k-points): 34 s (bands at 74 k-points) and 91 s (bands at 143 k-points) on 16 vCPUs (AMD EPYC).", "BoltzTraP2, band interpolation and Boltzmann transport (22 atoms, 16 bands, 177 irreducible k-points): 4 s on 4 vCPUs (AMD EPYC).", "BoltzTraP2, band interpolation and search for valleys (22 atoms, 16 bands, 177 irreducible k-points): 2 s on 4 vCPUs (AMD EPYC).", "Together these used 34 vCPU-minutes."]}}